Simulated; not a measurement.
{"subject": "Diffusion of B as an interstitial along the Σ3 (111)[1-10] symmetric tilt boundary of NiSi2 (fluorite)", "series": ["Interstitials diffusing along the Σ3 (111)[1-10] symmetric tilt boundary of NiSi2 (fluorite), in which the moving element changes", "Diffusion of B as an interstitial along grain boundaries of NiSi2 (fluorite), in which the boundary changes"], "method": "Plane-wave PAW r²SCAN, at a cutoff of 480 eV, with no spin–orbit coupling, zero-point energy, tunnelling or entropy. The periodic cell has 210 sites and one defect, 10.1 Å from its images. Its size is fixed, as are the atoms at its second boundary, 16.4 Å away. The perfect crystal's cell has 96 sites, and meshes that are about as dense. A learned potential proposed the defect's forms and the hops between them, some of several atoms at once, within about 4.5 Å of the boundary. An optimiser of ours then relaxed on r²SCAN's forces the forms that might be lowest, and the forms and saddles of the lowest routes, aiming at 0.03 eV/Å, on 4 k-points and with a Gaussian smearing of 0.25 eV. Those runs had no spin. Hops in which atoms pass from site to site in a ring round the cell, or that take an antisite about half its width from the rest of the defect, were left out. Each relaxed hop was traced from end to end, in steps that move no atom by more than about 1 Å, so a short one may have no points but its ends and its top. No frequencies were calculated. Each energy is a single point on 21 k-points, with a search for lower electronic states, extrapolated from a smearing of 0.15 eV. There the program solves a few k-points and interpolates to the rest, and the search's trials take a coarser mesh. The other methods are such single points on r²SCAN's deciding structures, on 21 k-points, scaled to their own volume of NiSi2: PBEsol (360 eV, lengths × 1.0007) and RPBE (360 eV, lengths × 1.0174). Lengths, charges and moments are r²SCAN's. A route is a chain of hops that carries B on without end, at least partly along the named direction, and its migration barrier is its highest point over that defect's lowest form. Each migration barrier counts from the lowest state in its own cell, so where the boundary binds the mover it can have a higher one than the crystal and still carry more.", "known_errors": "In random cases without a gap, a second search, twice as hard and on another potential, changed the easiest direction's value by 0.03 eV on average (2% of the mean value), and by over 0.1 eV in 4 of 32, and the other direction's by 0.02 eV on average (1% of the mean value), and by over 0.1 eV in 3 of 32. In tests, mostly of metals' grain boundaries, a new search in a cell of about twice the area changed the easiest direction's value by 0.15 eV on average (8% of the mean value), and by over 0.1 eV in 7 of 12, and the other direction's by 0.13 eV on average (6% of the mean value), and by over 0.1 eV in 3 of 11. One ordered boundary or interface at 0 K isn't a real one, which is more disordered and has many routes. ", "lab_check": "Too few measurements could be compared to pass or fail our migration barriers in conducting compounds. The mean error of r²SCAN was 1.56 eV for 3 loosely measured activation energies of guests in films of TiN (205% of their size, with all of ours too high). Such measurements disagree widely, and a film may have open gaps between its grains.", "clean_boundary": {"method": "r²SCAN", "crystal": "fluorite", "sigma": 3, "disorientation_deg": 60.0, "energy_J_m2": 0.639, "excess_volume_A": 0.82, "work_of_separation_J_m2": 1.59, "roomiest_hole_radius_A": 2.51, "roomiest_hole_radius_in_the_bulk_A": 2.33, "repeat_in_coincidence_cells": 1, "found_by": "A search of 7,980 trials on interatomic potentials, ranked by the learned PET-MAD, varied the grains' slide, the boundary's number of atoms and its repeat, at the crystal's composition. r²SCAN relaxed the lowest candidates, and this is the lowest of those that ended soundly, or the simplest that ties with it."}, "doubts": ["Some of these results are doubtful; see the notes after them."], "in_the_perfect_crystal": [{"defect": "B as an interstitial", "searched": {"PET-MAD": {"starts": 31, "forms": 5, "paths": 154}, "r²SCAN": {"forms": 5, "paths": 6, "further_tops_looked_at": 20}}, "forms": [{"form": "A", "B": {"neighbours_A": {"Ni": [1.9], "Si": [2.05, 2.05, 2.05, 2.06]}, "next_atom_beyond_those_A": 3.09, "Voronoi_volume_A3": 10.6, "Bader_charge_e": -1.68}, "atoms_between_sites": ["B", "Ni"], "host_atoms_well_off_their_sites": 1, "over_the_lowest_form_eV": {"r²SCAN": 0.0}}, {"form": "B", "B": {"neighbours_A": {"Ni": [1.89], "Si": [1.92, 1.92, 2.09, 2.09]}, "next_atom_beyond_those_A": 2.98, "Voronoi_volume_A3": 10.3, "Bader_charge_e": -1.97}, "over_the_lowest_form_eV": {"r²SCAN": 0.1}}, {"form": "C", "B": {"neighbours_A": {"Si": [1.93, 1.93, 2.42, 2.43, 2.46, 2.46], "Ni": [2.17, 2.18]}, "next_atom_beyond_those_A": 2.98, "Voronoi_volume_A3": 9.7, "Bader_charge_e": -1.61}, "over_the_lowest_form_eV": {"r²SCAN": 0.16}}], "main_hops": [{"hop": 1, "between_forms": ["B", "B"], "atoms_that_move_A": [["B", 1.91], ["Ni", 0.92]], "B_at_the_top": {"neighbours_A": {"Ni": [1.89], "Si": [1.91, 1.98, 1.98, 2.13]}, "next_atom_beyond_those_A": 3.07, "Voronoi_volume_A3": 10.1, "Bader_charge_e": -2.05}, "top_over_its_two_ends_eV": {"r²SCAN": [0.02, 0.02]}, "top_over_the_lowest_form_eV": {"r²SCAN": 0.12}}], "lowest_route_in_any_direction": {"hops_in_a_repeat": 3, "repeat_A": 3.8, "highest_hop": 2, "migration_barrier_eV": {"r²SCAN": 0.16, "PBEsol": 0.15, "RPBE": 0.18}}}], "at_the_boundary": [{"defect": "B as an interstitial", "searched": {"PET-MAD": {"starts": 58, "forms": 15, "paths": 693}, "r²SCAN": {"forms": 6, "paths": 8, "further_tops_looked_at": 10}}, "forms": [{"form": "A", "B": {"height_A": 0.0, "neighbours_A": {"Ni": [1.94, 1.94]}, "next_atom_beyond_those_A": 2.53, "Voronoi_volume_A3": 13.9, "Bader_charge_e": -0.14}, "over_the_lowest_form_eV": {"r²SCAN": 0.0}}, {"form": "B", "B": {"height_A": 0.01, "neighbours_A": {"Si": [2.05, 2.3, 2.3, 2.34], "Ni": [2.09, 2.15]}, "next_atom_beyond_those_A": 3.11, "Voronoi_volume_A3": 12.8, "Bader_charge_e": -0.73}, "atoms_between_sites": ["B", "Si"], "host_atoms_well_off_their_sites": 1, "over_the_lowest_form_eV": {"r²SCAN": 1.22}}, {"form": "C", "B": {"height_A": 1.36, "neighbours_A": {"Ni": [2.21, 2.22, 2.35], "Si": [2.26, 2.31, 2.51, 2.58, 2.58]}, "next_atom_beyond_those_A": 3.65, "Voronoi_volume_A3": 13.1, "Bader_charge_e": -0.4}, "antisites": ["B on Si"], "atoms_between_sites": ["Si"], "host_atoms_well_off_their_sites": 1, "over_the_lowest_form_eV": {"r²SCAN": 1.32}}, {"form": "D", "B": {"height_A": 1.58, "neighbours_A": {"Ni": [2.13, 2.23, 2.23], "Si": [2.23, 2.23, 2.46, 2.48, 2.52]}, "next_atom_beyond_those_A": 3.49, "Voronoi_volume_A3": 13.0, "Bader_charge_e": -0.4}, "antisites": ["B on Si"], "atoms_between_sites": ["Si", "Si"], "host_atoms_well_off_their_sites": 2, "over_the_lowest_form_eV": {"r²SCAN": 1.38}}], "main_hops": [{"hop": 1, "between_forms": ["A", "B"], "atoms_that_move_A": [["Si", 1.87], ["B", 0.8]], "B_at_the_top": {"height_A": 0.01, "neighbours_A": {"Si": [2.01, 2.14, 2.21], "Ni": [2.06, 2.12]}, "next_atom_beyond_those_A": 2.62, "Voronoi_volume_A3": 12.6, "Bader_charge_e": -0.94}, "top_over_its_two_ends_eV": {"r²SCAN": [1.37, 0.15]}, "top_over_the_lowest_form_eV": {"r²SCAN": 1.37}}, {"hop": 2, "between_forms": ["D", "C"], "atoms_that_move_A": [["Si", 1.69]], "Si_at_the_top": {"height_A": 0.22, "neighbours_A": {"B": [2.07], "Ni": [2.28, 2.49], "Si": [2.41]}, "next_atom_beyond_those_A": 2.95, "Voronoi_volume_A3": 17.4, "Bader_charge_e": 0.48}, "top_over_its_two_ends_eV": {"r²SCAN": [0.24, 0.3]}, "top_over_the_lowest_form_eV": {"r²SCAN": 1.62}}, {"hop": 3, "between_forms": ["C", "D"], "atoms_that_move_A": [["Si", 1.71]], "Si_at_the_top": {"height_A": 0.22, "neighbours_A": {"B": [2.07], "Ni": [2.28, 2.49], "Si": [2.41]}, "next_atom_beyond_those_A": 2.95, "Voronoi_volume_A3": 17.5, "Bader_charge_e": 0.48}, "top_over_its_two_ends_eV": {"r²SCAN": [0.31, 0.24]}, "top_over_the_lowest_form_eV": {"r²SCAN": 1.63}}, {"hop": 4, "between_forms": ["B", "C"], "atoms_that_move_A": [["B", 2.29], ["Si", 0.89]], "B_at_the_top": {"height_A": 0.69, "neighbours_A": {"Ni": [1.96], "Si": [2.04, 2.06]}, "next_atom_beyond_those_A": 2.75, "Voronoi_volume_A3": 15.3, "Bader_charge_e": -0.92}, "top_over_its_two_ends_eV": {"r²SCAN": [0.63, 0.52]}, "top_over_the_lowest_form_eV": {"r²SCAN": 1.85}}], "lowest_route_along_[1-10]": {"hops_in_a_repeat": 6, "repeat_A": {"[1-10]": 1.9, "[11-2]": 3.3}, "highest_hop": 4, "migration_barrier_eV": {"r²SCAN": 1.85, "PBEsol": 1.73, "RPBE": 1.57}}, "lowest_route_along_[11-2]": {"hops_in_a_repeat": 6, "repeat_A": {"[1-10]": 1.9, "[11-2]": 3.3}, "highest_hop": 4, "migration_barrier_eV": {"r²SCAN": 1.85, "PBEsol": 1.73, "RPBE": 1.57}}}], "result": {"in the perfect crystal": {"migration_barrier_eV": {"r²SCAN": 0.16, "PBEsol": 0.15, "RPBE": 0.18}}, "along [1-10]": {"migration_barrier_eV": {"r²SCAN": 1.85, "PBEsol": 1.73, "RPBE": 1.57}}, "along [11-2]": {"migration_barrier_eV": {"r²SCAN": 1.85, "PBEsol": 1.73, "RPBE": 1.57}}, "segregation_energy_eV_negative_if_bound": {"r²SCAN": -3.39, "PBEsol": -3.23, "RPBE": -2.76}, "easiest_top_over_the_lowest_state_in_the_perfect_crystal_eV": {"r²SCAN": -1.54, "PBEsol": -1.51, "RPBE": -1.19}, "easiest_direction_less_the_perfect_crystal_eV": {"r²SCAN": 1.69, "PBEsol": 1.58, "RPBE": 1.39}, "agreement": "The methods agree on the sign. In r²SCAN, PBEsol and RPBE the migration barrier is higher along the boundary. They span 0.30 eV, or 18% of the largest.", "with_the_segregation_energy_counted": {"about": "That difference plus the segregation energy is the change in the activation energy of the flux that this defect carries, while it's dilute and in equilibrium with the perfect crystal. A strongly bound one soon fills its sites, and then gains less. Another defect may carry more.", "easiest_direction_less_the_perfect_crystal_eV": {"r²SCAN": -1.7, "PBEsol": -1.66, "RPBE": -1.38}, "agreement": "The methods agree on the sign. In r²SCAN, PBEsol and RPBE that flux has a lower activation energy along the boundary. They span 0.32 eV, or 19% of the largest."}, "log10_rates": {"about": "The common logarithm of (kT/h) exp(−E/kT), per second, with that migration barrier as E. The prefactor is assumed, and entropies and correlation are left out, so it may be off by a few powers of ten. It's for a defect that is already there.", "at_100_C": {"easiest direction": {"r²SCAN": -12.1, "PBEsol": -10.5, "RPBE": -8.3, "spread": 3.8}, "perfect crystal": {"r²SCAN": 10.7, "PBEsol": 10.9, "RPBE": 10.5, "spread": 0.4}}, "at_400_C": {"easiest direction": {"r²SCAN": -0.7, "PBEsol": 0.2, "RPBE": 1.4, "spread": 2.1}, "perfect crystal": {"r²SCAN": 11.9, "PBEsol": 12.0, "RPBE": 11.8, "spread": 0.2}}}}, "structures": {"of": "B as an interstitial, at the boundary, relaxed in r²SCAN", "cell_A": [[9.5214, -3.2983, 0.0], [7.6171, 6.5966, 0.0], [0.0, 0.0, 32.7343]], "boundary_at_z_A": 16.37, "symbols": "Si Si Si Si Si Si Si Si Si Si Si Si Si Si Ni Si Si Ni Si Si Ni Si Si Ni Si Si Ni Si Si Ni Si Si Ni Si Si Ni Si Si Ni Si Si Ni Ni Si Si Ni Si Si Ni Si Si Ni Si Si Ni Si Si Ni Si Si Ni Si Si Ni Si Si Ni Si Si Ni Ni Si Si Ni Si Si Ni Si Si Ni Si Si Ni Si Si Ni Si Si Ni Si Si Ni Si Si Ni Si Si Ni Ni Si Si Ni Si Si Ni Si Si Ni Si Si Ni Si Si Ni Si Si Ni Si Si Ni Si Si Ni Si Si Ni Ni Si Si Ni Si Si Ni Si Si Ni Si Si Ni Si Si Ni Si Si Ni Si Si Ni Si Si Ni Si Si Ni Ni Si Si Ni Si Si Ni Si Si Ni Si Si Ni Si Si Ni Si Si Ni Si Si Ni Si Si Ni Si Si Ni Ni Si Si Ni Si Si Ni Si Si Ni Si Si Ni Si Si Ni Si Si Ni Si Si Ni Si Si Ni Si Si Ni B", "lowest_form_A": [[1.9, 0.0, 1.2], [1.9, 0.0, 31.53], [5.71, 0.0, 1.2], [5.71, 0.0, 31.53], [7.62, 3.3, 1.2], [7.62, 3.3, 31.53], [9.52, 0.0, 1.2], [9.52, 0.0, 31.53], [11.43, 3.3, 1.2], [11.43, 3.3, 31.53], [13.33, -0.0, 1.2], [13.33, -0.0, 31.53], [15.23, 3.3, 1.2], [15.23, 3.3, 31.53], [1.9, 2.2, 2.08], [3.81, 1.1, 2.66], [1.9, 2.2, 4.31], [3.81, 1.1, 5.11], [1.9, -0.0, 5.83], [3.81, 1.09, 7.42], [1.91, -0.0, 8.18], [1.9, 2.19, 8.96], [1.91, -0.01, 10.52], [1.89, 2.18, 11.27], [3.81, 1.09, 12.05], [1.91, 2.19, 13.67], [3.8, 1.09, 14.29], [1.94, -0.02, 15.18], [1.94, -0.02, 17.56], [3.8, 1.09, 18.45], [1.91, 2.19, 19.06], [3.81, 1.09, 20.68], [1.89, 2.18, 21.47], [1.91, -0.01, 22.21], [1.9, 2.19, 23.78], [1.91, -0.0, 24.56], [3.81, 1.09, 25.32], [1.9, -0.0, 26.91], [3.81, 1.1, 27.62], [1.9, 2.19, 28.42], [3.81, 1.1, 30.08], [1.9, 2.2, 30.65], [5.71, 2.2, 2.08], [7.62, 1.1, 2.66], [5.71, 2.2, 4.31], [7.62, 1.1, 5.11], [5.72, -0.0, 5.84], [7.62, 1.1, 7.42], [5.72, -0.01, 8.19], [5.71, 2.19, 8.95], [5.72, -0.01, 10.54], [5.71, 2.19, 11.27], [7.62, 1.09, 12.06], [5.71, 2.19, 13.72], [7.62, 1.08, 14.29], [5.71, -0.01, 15.17], [5.71, -0.01, 17.57], [7.63, 1.08, 18.45], [5.72, 2.19, 19.02], [7.62, 1.1, 20.68], [5.72, 2.19, 21.47], [5.73, -0.01, 22.2], [5.71, 2.19, 23.78], [5.72, -0.01, 24.54], [7.62, 1.1, 25.32], [5.71, -0.0, 26.9], [7.62, 1.1, 27.62], [5.71, 2.2, 28.42], [7.62, 1.1, 30.08], [5.71, 2.2, 30.66], [7.62, 5.5, 2.08], [9.52, 4.4, 2.66], [7.61, 5.5, 4.31], [9.52, 4.4, 5.11], [7.62, 3.3, 5.84], [9.52, 4.39, 7.41], [7.61, 3.3, 8.19], [7.62, 5.5, 8.96], [7.61, 3.3, 10.54], [7.62, 5.51, 11.27], [9.53, 4.4, 12.05], [7.62, 5.48, 13.67], [9.52, 4.42, 14.28], [7.62, 3.29, 15.17], [7.63, 3.29, 17.57], [9.52, 4.42, 18.45], [7.62, 5.48, 19.06], [9.53, 4.4, 20.69], [7.62, 5.51, 21.47], [7.62, 3.3, 22.2], [7.62, 5.5, 23.78], [7.61, 3.3, 24.54], [9.52, 4.39, 25.32], [7.61, 3.3, 26.9], [9.52, 4.39, 27.63], [7.61, 5.49, 28.42], [9.52, 4.4, 30.08], [7.62, 5.5, 30.65], [9.52, 2.2, 2.08], [11.42, 1.1, 2.66], [9.52, 2.2, 4.31], [11.43, 1.1, 5.11], [9.52, -0.0, 5.83], [11.42, 1.09, 7.41], [9.52, -0.0, 8.18], [9.52, 2.2, 8.94], [9.52, 0.0, 10.52], [9.52, 2.2, 11.25], [11.42, 1.09, 12.05], [9.52, 2.22, 13.68], [11.4, 1.08, 14.28], [9.52, 0.04, 15.17], [9.52, 0.04, 17.56], [11.41, 1.08, 18.45], [9.52, 2.22, 19.05], [11.42, 1.1, 20.69], [9.52, 2.2, 21.49], [9.52, 0.0, 22.21], [9.52, 2.2, 23.79], [9.52, -0.0, 24.56], [11.42, 1.09, 25.32], [9.52, -0.0, 26.91], [11.42, 1.1, 27.63], [9.52, 2.2, 28.43], [11.42, 1.1, 30.08], [9.52, 2.2, 30.66], [11.42, 5.5, 2.08], [13.33, 4.4, 2.66], [11.42, 5.5, 4.31], [13.33, 4.4, 5.11], [11.42, 3.3, 5.83], [13.33, 4.39, 7.41], [11.42, 3.29, 8.18], [11.43, 5.49, 8.94], [11.43, 3.29, 10.52], [11.43, 5.49, 11.25], [13.33, 4.38, 12.05], [11.45, 5.48, 13.68], [13.35, 4.38, 14.28], [11.43, 3.29, 15.17], [11.43, 3.29, 17.57], [13.35, 4.38, 18.45], [11.45, 5.48, 19.05], [13.34, 4.38, 20.69], [11.44, 5.49, 21.48], [11.43, 3.29, 22.22], [11.43, 5.49, 23.79], [11.43, 3.29, 24.56], [13.33, 4.39, 25.32], [11.42, 3.3, 26.91], [13.33, 4.4, 27.63], [11.42, 5.49, 28.43], [13.33, 4.4, 30.08], [11.42, 5.5, 30.66], [13.33, 2.2, 2.08], [15.23, 1.1, 2.66], [13.33, 2.2, 4.31], [15.23, 1.1, 5.11], [13.33, -0.0, 5.84], [15.23, 1.09, 7.42], [13.32, -0.01, 8.19], [13.33, 2.19, 8.94], [13.32, -0.02, 10.54], [13.32, 2.19, 11.25], [15.23, 1.09, 12.05], [13.31, 2.17, 13.68], [15.24, 1.1, 14.29], [13.33, 0.0, 15.17], [13.33, 0.0, 17.57], [15.24, 1.1, 18.45], [13.31, 2.17, 19.05], [15.23, 1.1, 20.68], [13.33, 2.19, 21.49], [13.33, -0.01, 22.2], [13.33, 2.19, 23.79], [13.32, -0.01, 24.54], [15.23, 1.09, 25.32], [13.33, -0.0, 26.9], [15.23, 1.1, 27.62], [13.33, 2.2, 28.42], [15.23, 1.1, 30.08], [13.33, 2.2, 30.65], [15.23, 5.5, 2.08], [17.14, 4.4, 2.66], [15.23, 5.5, 4.31], [17.14, 4.4, 5.11], [15.23, 3.3, 5.83], [17.14, 4.39, 7.41], [15.23, 3.29, 8.18], [15.24, 5.49, 8.96], [15.23, 3.29, 10.52], [15.25, 5.48, 11.27], [17.14, 4.39, 12.12], [15.23, 5.49, 13.67], [17.14, 4.39, 14.43], [15.2, 3.27, 15.17], [15.2, 3.27, 17.56], [17.14, 4.39, 18.3], [15.23, 5.49, 19.06], [17.14, 4.39, 20.62], [15.25, 5.48, 21.47], [15.23, 3.29, 22.21], [15.24, 5.49, 23.78], [15.23, 3.29, 24.56], [17.14, 4.39, 25.32], [15.23, 3.3, 26.9], [17.14, 4.4, 27.62], [15.23, 5.5, 28.42], [17.14, 4.4, 30.08], [15.23, 5.5, 30.65], [0.0, 1.09, 16.37]], "top_of_the_easiest_route_A": [[1.9, 0.0, 1.2], [1.9, 0.0, 31.53], [5.71, 0.0, 1.2], [5.71, 0.0, 31.53], [7.62, 3.3, 1.2], [7.62, 3.3, 31.53], [9.52, 0.0, 1.2], [9.52, 0.0, 31.53], [11.43, 3.3, 1.2], [11.43, 3.3, 31.53], [13.33, 0.0, 1.2], [13.33, 0.0, 31.53], [15.23, 3.3, 1.2], [15.23, 3.3, 31.53], [1.9, 2.2, 2.08], [3.81, 1.1, 2.65], [1.9, 2.22, 4.31], [3.8, 1.12, 5.11], [1.9, 0.02, 5.83], [3.8, 1.14, 7.41], [1.89, 0.04, 8.18], [1.89, 2.24, 8.94], [1.89, 0.05, 10.52], [1.88, 2.25, 11.26], [3.8, 1.16, 12.05], [1.88, 2.26, 13.7], [3.8, 1.17, 14.29], [1.9, 0.05, 15.16], [1.92, -0.1, 17.56], [3.82, 1.0, 18.45], [1.9, 2.09, 19.04], [3.83, 1.02, 20.69], [1.93, 2.12, 21.47], [1.94, -0.07, 22.2], [1.92, 2.14, 23.79], [1.94, -0.06, 24.55], [3.83, 1.04, 25.33], [1.92, -0.04, 26.9], [3.82, 1.07, 27.63], [1.91, 2.17, 28.43], [3.81, 1.1, 30.08], [1.9, 2.2, 30.66], [5.71, 2.2, 2.08], [7.62, 1.11, 2.65], [5.7, 2.22, 4.31], [7.61, 1.12, 5.11], [5.7, 0.03, 5.83], [7.61, 1.14, 7.41], [5.7, 0.05, 8.19], [5.7, 2.25, 8.95], [5.7, 0.07, 10.53], [5.7, 2.28, 11.27], [7.6, 1.17, 12.05], [5.69, 2.28, 13.69], [7.6, 1.2, 14.3], [5.7, 0.06, 15.16], [5.73, -0.08, 17.56], [7.64, 1.01, 18.45], [5.73, 2.03, 19.11], [7.64, 1.02, 20.69], [5.74, 2.12, 21.51], [5.74, -0.08, 22.21], [5.73, 2.14, 23.81], [5.73, -0.06, 24.56], [7.63, 1.04, 25.32], [5.72, -0.04, 26.91], [7.62, 1.06, 27.63], [5.72, 2.17, 28.43], [7.62, 1.1, 30.08], [5.71, 2.2, 30.66], [7.62, 5.5, 2.08], [9.52, 4.4, 2.65], [7.61, 5.52, 4.31], [9.52, 4.42, 5.11], [7.61, 3.32, 5.83], [9.51, 4.43, 7.41], [7.61, 3.34, 8.17], [7.6, 5.54, 8.94], [7.61, 3.35, 10.51], [7.59, 5.55, 11.24], [9.51, 4.45, 12.03], [7.61, 5.58, 13.63], [9.49, 4.46, 14.27], [7.67, 3.36, 15.17], [7.67, 3.18, 17.63], [9.52, 4.31, 18.46], [7.62, 5.41, 19.11], [9.53, 4.33, 20.69], [7.64, 5.44, 21.52], [7.65, 3.23, 22.22], [7.64, 5.44, 23.81], [7.64, 3.24, 24.57], [9.53, 4.35, 25.33], [7.62, 3.26, 26.91], [9.53, 4.37, 27.63], [7.62, 5.47, 28.43], [9.52, 4.39, 30.08], [7.62, 5.5, 30.66], [9.52, 2.2, 2.08], [11.42, 1.11, 2.65], [9.52, 2.22, 4.31], [11.42, 1.12, 5.11], [9.51, 0.02, 5.82], [11.42, 1.14, 7.41], [9.51, 0.04, 8.17], [9.51, 2.24, 8.93], [9.51, 0.05, 10.51], [9.52, 2.25, 11.24], [11.42, 1.15, 12.04], [9.53, 2.25, 13.66], [11.43, 1.16, 14.28], [9.51, 0.08, 15.17], [9.54, -0.07, 17.57], [11.44, 1.0, 18.46], [9.56, 2.1, 19.07], [11.46, 1.03, 20.69], [9.55, 2.13, 21.49], [9.55, -0.08, 22.2], [9.54, 2.14, 23.8], [9.54, -0.06, 24.55], [11.44, 1.05, 25.33], [9.53, -0.04, 26.9], [11.43, 1.07, 27.63], [9.52, 2.17, 28.43], [11.43, 1.1, 30.08], [9.52, 2.2, 30.66], [11.42, 5.5, 2.08], [13.33, 4.4, 2.65], [11.42, 5.52, 4.31], [13.32, 4.43, 5.11], [11.42, 3.32, 5.83], [13.32, 4.44, 7.41], [11.42, 3.34, 8.18], [11.42, 5.54, 8.94], [11.42, 3.35, 10.52], [11.41, 5.56, 11.25], [13.31, 4.45, 12.04], [11.4, 5.57, 13.7], [13.3, 4.47, 14.27], [11.39, 3.36, 15.16], [11.42, 3.2, 17.57], [13.34, 4.29, 18.39], [11.44, 5.39, 18.99], [13.39, 4.3, 20.63], [11.48, 5.41, 21.44], [11.45, 3.23, 22.22], [11.45, 5.43, 23.77], [11.44, 3.25, 24.57], [13.34, 4.34, 25.33], [11.43, 3.27, 26.91], [13.34, 4.36, 27.64], [11.43, 5.47, 28.43], [13.33, 4.39, 30.09], [11.42, 5.5, 30.66], [13.33, 2.2, 2.08], [15.23, 1.1, 2.65], [13.32, 2.22, 4.31], [15.23, 1.12, 5.11], [13.32, 0.02, 5.83], [15.22, 1.14, 7.41], [13.32, 0.04, 8.18], [13.32, 2.24, 8.94], [13.31, 0.05, 10.52], [13.32, 2.25, 11.24], [15.22, 1.17, 12.08], [13.28, 2.28, 13.65], [15.19, 1.21, 14.37], [13.27, 0.04, 15.18], [13.31, -0.11, 17.6], [15.21, 0.9, 18.54], [13.34, 2.11, 19.08], [15.25, 1.04, 20.75], [13.35, 2.13, 21.52], [13.34, -0.08, 22.22], [13.34, 2.14, 23.81], [13.34, -0.06, 24.56], [15.25, 1.05, 25.32], [13.33, -0.04, 26.91], [15.24, 1.07, 27.63], [13.34, 2.17, 28.43], [15.24, 1.1, 30.08], [13.33, 2.2, 30.66], [15.23, 5.5, 2.08], [17.14, 4.4, 2.65], [15.23, 5.52, 4.3], [17.13, 4.42, 5.1], [15.23, 3.33, 5.82], [17.13, 4.43, 7.4], [15.22, 3.34, 8.17], [15.22, 5.54, 8.94], [15.22, 3.36, 10.51], [15.22, 5.56, 11.25], [17.12, 4.45, 12.05], [15.21, 5.61, 13.65], [17.11, 4.47, 14.3], [15.17, 3.56, 15.18], [15.59, 1.54, 16.51], [17.14, 4.28, 18.4], [15.25, 5.37, 18.98], [17.16, 4.32, 20.66], [15.26, 5.42, 21.47], [15.26, 3.24, 22.22], [15.25, 5.44, 23.78], [15.25, 3.25, 24.57], [17.16, 4.34, 25.32], [15.24, 3.27, 26.91], [17.15, 4.36, 27.62], [15.24, 5.46, 28.43], [17.14, 4.39, 30.08], [15.24, 5.5, 30.66], [-1.18, 0.19, 17.06]]}, "notes_on_the_results": {"doubts": ["For B as an interstitial, at the boundary: its route along [1-10] passes a form with an atom on another element's site, and such routes weren't sought systematically.", "For B as an interstitial, at the boundary: its route along [11-2] passes a form with an atom on another element's site, and such routes weren't sought systematically.", "For B as an interstitial, in the perfect crystal: its lowest form also has Ni of the clean cell over 0.7 Å from any site, as when the guest pushes an atom aside or takes its place. Its routes don't pass that form, so its barriers assume equilibrium between the forms, and leaving it may take more."]}, "run_times": ["search for forms and paths on the learned potential PET-MAD (211 atoms): 8,640 s on 16 vCPUs (AMD EPYC).", "r²SCAN relaxations of forms, paths and saddles in the DFT code, 14 runs (211 atoms): 12 to 90 s each on one H100.", "force constants on the learned potential PET-MAD, from which DFT's optimiser starts, 8 runs (211 atoms): 77 to 209 s each on 8 vCPUs (AMD EPYC, Intel Xeon).", "search for forms and paths on the learned potential PET-MAD, 24 runs (97 to 211 atoms): 2 to 4,507 s each on 8 vCPUs (AMD EPYC, Intel Xeon).", "r²SCAN single point, with a search for lower electronic states, in the DFT code, 8 runs (211 atoms): 57 to 77 s each on one H100.", "PBEsol stresses of the perfect crystal, for its lattice, in the DFT code (3 atoms): 6 s on 16 vCPUs (AMD EPYC).", "PBEsol single point, with a search for lower electronic states, in the DFT code, 2 runs (211 atoms): 25 s each on one H100.", "RPBE stresses of the perfect crystal, for its lattice, in the DFT code (3 atoms): 6 s on 16 vCPUs (AMD EPYC).", "RPBE single point, with a search for lower electronic states, in the DFT code, 2 runs (211 atoms): 26 to 27 s each on one H100.", "r²SCAN single point, with a search for lower electronic states, in the DFT code (210 atoms): 57 s on one H200.", "PBEsol single point, with a search for lower electronic states, in the DFT code (210 atoms): 40 s on one H200.", "RPBE single point, with a search for lower electronic states, in the DFT code (210 atoms): 25 s on one H200.", "r²SCAN relaxations of forms, paths and saddles in the DFT code, 16 runs (97 atoms): 53 to 2,184 s each on 8 vCPUs (AMD EPYC, AMD EPYC 9755).", "r²SCAN single point, with a search for lower electronic states, in the DFT code, 7 runs (96 to 97 atoms): 488 to 622 s each on 8 vCPUs (AMD EPYC, AMD EPYC 9755).", "PBEsol single point, with a search for lower electronic states, in the DFT code, 7 runs (96 to 97 atoms): 174 to 256 s each on 8 vCPUs (AMD EPYC, AMD EPYC 9755, Intel Xeon).", "RPBE single point, with a search for lower electronic states, in the DFT code, 7 runs (96 to 97 atoms): 187 to 305 s each on 8 vCPUs (AMD EPYC, AMD EPYC 9755, Intel Xeon)."]}